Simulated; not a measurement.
{"formula": "Li2YPO", "space_group": "P4/mmm", "property": "Bader charges", "method": {"name": "r²SCAN, with Bader's analysis of the density", "program": "our DFT code", "known_error": "In our tests on over 100 crystals, our DFT code's and VASP's mean charges of an element differed by 0.01 e in the median, and by about 0.3 e at most, in perchlorates, where our DFT code's match a calculation with all the electrons."}, "notes": ["A Bader charge is not an oxidation state: in a salt it's usually smaller, and in an alloy it also counts how the atoms share the space.", "Our own script averages the atoms' charges, and gives any maximum of the density on a bond between two like atoms of a non-metal or metalloid to those atoms."], "caution": "The crystal's structure or ground state is in some doubt; see the notes after the results.", "values": {"mean_charges_e": {"Li": 0.88, "Y": 1.91, "P": -2.04, "O": -1.64}, "mean_basin_volumes_Å3": {"Li": 3.5, "Y": 13.9, "P": 35.8, "O": 16.6}}, "structure": {"cell": {"a": 4.001, "c": 4.57}, "sites": [["Li", "2e", 0, 0.5, 0.5], ["Y", "1a", 0, 0, 0], ["P", "1c", 0.5, 0.5, 0], ["O", "1b", 0, 0, 0.5]], "relaxed_in": "r²SCAN", "starting_structure": "a calculated one from the Alexandria database"}, "ground_state": {"method": "r²SCAN", "program": "our DFT code", "energy_above_hull_meV_per_atom": 30, "magnetic_order": "none"}, "notes_on_the_results": {"notes": ["The remaining notes are on the crystal's structure and ground state.", "In r²SCAN, a gap as narrow as this crystal's is often half the real one, or less."]}, "run_times": {"this_property": ["Our DFT code, r²SCAN single point with Bader charges (5 atoms, 490 k-points): 10 s on 4 vCPUs (Intel Xeon)."]}}